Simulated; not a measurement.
{"formula": "Rb2AgCuBr4Cl2", "space_group": "I4/mmm", "property": "electric field gradients and quadrupole couplings", "method": {"name": "r²SCAN+U+rVV10 (U = 3 eV on Cu)", "program": "dft", "known_error": "In our tests on 74 crystals, none a known magnet or with a U, 83 quadrupole couplings lay typically 10% from the measured ones, but small ones can be far off, and in four salts with nearly degenerate d orbitals Fe's Mössbauer splittings were mostly 1.6 to 3 times too large."}, "notes": ["The gradients are for atoms at rest. Vzz is the tensor's principal value of largest size. A coupling is the size of eQVzz/h, for the isotope's tabulated quadrupole moment Q (Stone, IAEA, INDC(NDS)-0833, 2021)."], "caution": "Some of these results are doubtful; see the notes after them.", "values": {"sites": {"Rb": {"Vzz_1e21_V_per_m2": -0.1, "asymmetry": 0.0, "isotope": "87Rb", "quadrupole_coupling_size_MHz": 0.321, "highest_NQR_line_MHz": 0.16}, "Ag": {"Vzz_1e21_V_per_m2": -4.45, "asymmetry": 0.0}, "Cu": {"Vzz_1e21_V_per_m2": -6.15, "asymmetry": 0.0, "Vzz_axis": "along c (towards a neighbouring Cl)", "isotope": "63Cu", "quadrupole_coupling_size_MHz": 32.7, "highest_NQR_line_MHz": 16.3}, "Br": {"Vzz_1e21_V_per_m2": 46.3, "asymmetry": 0.01, "isotope": "79Br", "quadrupole_coupling_size_MHz": 345, "highest_NQR_line_MHz": 173}, "Cl": {"Vzz_1e21_V_per_m2": 18.7, "asymmetry": 0.0, "isotope": "35Cl", "quadrupole_coupling_size_MHz": 37.0, "highest_NQR_line_MHz": 18.5}}}, "structure": {"cell": {"a": 7.33, "c": 10.207}, "sites": [["Rb", "4d", 0, 0.5, 0.25], ["Ag", "2a", 0, 0, 0], ["Cu", "2b", 0, 0, 0.5], ["Br", "8h", 0.2655, 0.2655, 0], ["Cl", "4e", 0, 0, 0.2369]], "relaxed_in": "r²SCAN+U+rVV10 (U = 3 eV on Cu)", "starting_structure": "a calculated one from the Open Quantum Materials Database"}, "ground_state": {"method": "r²SCAN+U+rVV10", "program": "dft", "energy_above_hull_meV_per_atom": 22, "magnetic_order": "none"}, "notes_on_the_results": {"notes": ["By Löwdin's projections, Cu's d orbitals hold 9.63 electrons, and dxy + dx²−y² − (dxz + dyz)/2 − dz² is −0.24, with z along the axis of Vzz. These counts move charge from anions to cations, so they compare only between sites with like neighbours, and to about 0.03 electron. A positive imbalance makes Vzz more positive, but uneven p orbitals, which aren't counted, often outweigh it.", "At Rb, Ag, Br and Cl, a coarser mesh of k-points may change the gradient by up to a quarter, or by 0.04 × 10²¹ V/m² where it is small.", "The remaining notes are on the crystal's structure and ground state.", "The crystal comes out as a metal with its U, which suits insulators: a U favours moments, and an order of charges or orbitals that would open a gap can be missed."]}, "run_times": {"this_property": ["r²SCAN+U+rVV10 single point with electric field gradients, 2 runs (10 atoms): 23 s (9×9×9 k-mesh) and 26 s (11×11×11 k-mesh) on 16 vCPUs (Intel Xeon).", "r²SCAN+U+rVV10 single point (10 atoms, 7×7×7 k-mesh): 53 s on 4 vCPUs (Intel Xeon).", "Together these used 17 vCPU-minutes."]}}